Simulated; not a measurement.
{"material": "amorphous Ga₀.₅Ta₀.₅O₁.₄₅N₀.₃₆ on GaN", "family": "amorphous insulators on GaN and silicon carbide", "design": {"channel": "GaN", "host": "Ga", "guest": "Ta", "share": 0.5, "nitrogen": 0.2}, "what": "one periodic stack of amorphous Ga₀.₅Ta₀.₅O₁.₄₅N₀.₃₆ and GaN(0001), with two interfaces", "formula": "Ga140Ta20H18N136O65", "method": "Quenched from the melt with the learned potential PET-MAD, and partly relaxed in r²SCAN with the channel's inner planes held. The barriers use this stack's line-up, HSE06 edges for the channel, and dielectric-dependent PBE0 edges for the vibrating glass. The channel is two mirrored halves, whose backs are capped with hydrogen and face each other across a gap.", "check_against_measurements": {"summary": "Barriers for holes were compared with 18 photoemission values from three groups, mostly of simple oxides on GaN. A change of insulator within one group's values was 0.63 eV off, against 1.03 eV for predicting no change, but among the metal oxides alone it was hardly better than predicting no change. Barriers for electrons failed the same check (1.6 eV off, no better than no change), and oxynitrides, the interface's own dipole and the other properties are unchecked.", "properties": {"barrier for holes": {"bar": "missed, with an error in a change of 0.63 eV, where 0.5 was allowed and predicting no change gives 1.03", "least_change_taken_as_resolved": "0.65 eV"}}, "failed": {"barrier for electrons": "an error in a change of 1.63 eV, against a bar of 0.50 and 1.60 for predicting no change"}}, "known_limit": "Against 12 measured cases on GaN and SiC, ten of this method's conduction edges were within about 0.8 eV, as often high as low. MgO's was about 3 eV too low, and that of an oxide of Al and Ti 1.5 eV too high. So a change in the barrier for electrons between insulators was no better than predicting none.", "caveats": ["By our own rule, a cell is partly crystallised if its cations' strongest Bragg peak is over half a perfect crystal's. Glassy ones have 0.15 to 0.4 of it, and some lie between.", "The hybrid's gaps of these glasses can miss those of real films by about 2 eV either way. Silica's is 9.9 eV against a measured 8.9 (Afanas'ev and Stesmans, 2000), and MgO's barriers on GaN are 2.3 eV for holes and 0.1 for electrons, against a measured 1.2 and 2.8 (Supardan and colleagues, 2019)."], "against_photoemission": "This very pair wasn't compared. In the check's Ga₂O₃ on GaN, the insulator's conduction edge over the channel's valence edge is 0.38 eV below one group's measured value, and the barrier for holes is within 0.1 eV of one group's measured value. In the check's Ta₂O₅ on GaN, the insulator's conduction edge over the channel's valence edge is 0.78 eV above one group's measured value, and the barrier for holes is 0.44 eV above one group's measured value. Nitrogen moves the valence edge, and this design may miss by another amount.", "quench_ps": 14.1, "partly_crystallised": false, "strongest_bragg_peak_of_the_cations": 0.269, "barriers_ev": {"electrons": 1.197, "holes": 0.331}, "r2scan_gap_at_one_k_point_ev": 1.887, "largest_force_left_ev_angstrom": 0.063, "structure_from_learned_potential": {"lattice_angstrom": [[9.567, 5.524, 0.0], [-9.567, 5.524, 0.0], [0.0, 0.0, 46.298]], "sites_fractional": [["Ga", 0.0004, 0.5046, 0.6049], ["Ga", 0.1699, 0.8367, 0.608], ["Ga", 0.0025, 0.0106, 0.6075], ["Ga", 0.1704, 0.3431, 0.6053], ["Ga", 0.3403, 0.6769, 0.6045], ["Ga", 0.3317, 0.1739, 0.6067], ["Ga", 0.5021, 0.5072, 0.6059], ["Ga", 0.6712, 0.8378, 0.6059], ["Ga", 0.506, 0.0078, 0.6052], ["Ga", 0.669, 0.3387, 0.605], ["Ga", 0.8343, 0.6707, 0.6057], ["Ga", 0.8367, 0.1721, 0.603], ["N", 0.1696, 0.6723, 0.5924], ["N", 0.335, 0.0056, 0.594], ["N", 0.1666, 0.1731, 0.5918], ["N", 0.3373, 0.5083, 0.5913], ["N", 0.5069, 0.8421, 0.5914], ["N", 0.5007, 0.3384, 0.593], ["N", 0.6688, 0.6712, 0.5917], ["N", 0.8358, 0.0035, 0.5918], ["N", 0.6692, 0.1733, 0.591], ["N", 0.8347, 0.5055, 0.5913], ["N", 0.0044, 0.8414, 0.5944], ["N", 0.0031, 0.3399, 0.5909], ["Ga", 0.167, 0.6674, 0.55], ["Ga", 0.3333, 0.0006, 0.5507], ["Ga", 0.1662, 0.1672, 0.55], ["Ga", 0.3338, 0.5008, 0.5496], ["Ga", 0.5015, 0.8346, 0.5496], ["Ga", 0.4998, 0.3339, 0.5503], ["Ga", 0.6667, 0.6671, 0.5498], ["Ga", 0.8338, 0.9998, 0.5498], ["Ga", 0.6668, 0.1674, 0.5493], ["Ga", 0.8334, 0.5006, 0.5496], ["Ga", 0.0009, 0.8348, 0.551], ["Ga", 0.001, 0.3345, 0.5493], ["N", 0.0, 0.5, 0.5361], ["N", 0.1667, 0.8333, 0.5361], ["N", 0.0, 0.0, 0.5361], ["N", 0.1667, 0.3333, 0.5361], ["N", 0.3333, 0.6667, 0.5361], ["N", 0.3333, 0.1667, 0.5361], ["N", 0.5, 0.5, 0.5361], ["N", 0.6667, 0.8333, 0.5361], ["N", 0.5, 0.0, 0.5361], ["N", 0.6667, 0.3333, 0.5361], ["N", 0.8333, 0.6667, 0.5361], ["N", 0.8333, 0.1667, 0.5361], ["Ga", 0.0, 0.5, 0.4938], ["Ga", 0.1667, 0.8333, 0.4938], ["Ga", 0.0, 0.0, 0.4938], ["Ga", 0.1667, 0.3333, 0.4938], ["Ga", 0.3333, 0.6667, 0.4938], ["Ga", 0.3333, 0.1667, 0.4938], ["Ga", 0.5, 0.5, 0.4938], ["Ga", 0.6667, 0.8333, 0.4938], ["Ga", 0.5, 0.0, 0.4938], ["Ga", 0.6667, 0.3333, 0.4938], ["Ga", 0.8333, 0.6667, 0.4938], ["Ga", 0.8333, 0.1667, 0.4938], ["N", 0.1667, 0.6667, 0.48], ["N", 0.3333, 1.0, 0.48], ["N", 0.1667, 0.1667, 0.48], ["N", 0.3333, 0.5, 0.48], ["N", 0.5, 0.8333, 0.48], ["N", 0.5, 0.3333, 0.48], ["N", 0.6667, 0.6667, 0.48], ["N", 0.8333, 1.0, 0.48], ["N", 0.6667, 0.1667, 0.48], ["N", 0.8333, 0.5, 0.48], ["N", 0.0, 0.8333, 0.48], ["N", 1.0, 0.3333, 0.48], ["Ga", 0.1667, 0.6667, 0.4377], ["Ga", 0.3333, 1.0, 0.4377], ["Ga", 0.1667, 0.1667, 0.4377], ["Ga", 0.3333, 0.5, 0.4377], ["Ga", 0.5, 0.8333, 0.4377], ["Ga", 0.5, 0.3333, 0.4377], ["Ga", 0.6667, 0.6667, 0.4377], ["Ga", 0.8333, 1.0, 0.4377], ["Ga", 0.6667, 0.1667, 0.4377], ["Ga", 0.8333, 0.5, 0.4377], ["Ga", 0.0, 0.8333, 0.4377], ["Ga", 1.0, 0.3333, 0.4377], ["N", 0.0, 0.5, 0.4239], ["N", 0.1667, 0.8333, 0.4239], ["N", 0.0, 0.0, 0.4239], ["N", 0.1667, 0.3333, 0.4239], ["N", 0.3333, 0.6667, 0.4239], ["N", 0.3333, 0.1667, 0.4239], ["N", 0.5, 0.5, 0.4239], ["N", 0.6667, 0.8333, 0.4239], ["N", 0.5, 0.0, 0.4239], ["N", 0.6667, 0.3333, 0.4239], ["N", 0.8333, 0.6667, 0.4239], ["N", 0.8333, 0.1667, 0.4239], ["Ga", 0.0, 0.5, 0.3816], ["Ga", 0.1667, 0.8333, 0.3816], ["Ga", 0.0, 0.0, 0.3816], ["Ga", 0.1667, 0.3333, 0.3816], ["Ga", 0.3333, 0.6667, 0.3816], ["Ga", 0.3333, 0.1667, 0.3816], ["Ga", 0.5, 0.5, 0.3816], ["Ga", 0.6667, 0.8333, 0.3816], ["Ga", 0.5, 0.0, 0.3816], ["Ga", 0.6667, 0.3333, 0.3816], ["Ga", 0.8333, 0.6667, 0.3816], ["Ga", 0.8333, 0.1667, 0.3816], ["N", 0.1667, 0.6667, 0.3678], ["N", 0.3333, 1.0, 0.3678], ["N", 0.1667, 0.1667, 0.3678], ["N", 0.3333, 0.5, 0.3678], ["N", 0.5, 0.8333, 0.3678], ["N", 0.5, 0.3333, 0.3678], ["N", 0.6667, 0.6667, 0.3678], ["N", 0.8333, 1.0, 0.3678], ["N", 0.6667, 0.1667, 0.3678], ["N", 0.8333, 0.5, 0.3678], ["N", 0.0, 0.8333, 0.3678], ["N", 1.0, 0.3333, 0.3678], ["H", 0.3333, 1.0, 0.3458], ["H", 0.1667, 0.1667, 0.3458], ["H", 0.3333, 0.5, 0.3458], ["H", 0.5, 0.8333, 0.3458], ["H", 0.6667, 0.6667, 0.3458], ["H", 0.6667, 0.1667, 0.3458], ["H", 0.8333, 0.5, 0.3458], ["H", 0.0, 0.8333, 0.3458], ["H", 1.0, 0.3333, 0.3458], ["Ga", 0.9976, 0.5024, 0.9988], ["Ga", 0.1676, 0.8361, 0.0004], ["Ga", 0.9949, 0.0023, 0.0003], ["Ga", 0.1643, 0.3337, 0.9994], ["Ga", 0.3325, 0.6674, 0.9992], ["Ga", 0.3336, 0.167, 0.9995], ["Ga", 0.4975, 0.4992, 0.0013], ["Ga", 0.6616, 0.8313, 0.0009], ["Ga", 0.5008, 0.9999, 0.9992], ["Ga", 0.6664, 0.3342, 0.0011], ["Ga", 0.8325, 0.6698, 0.0007], ["Ga", 0.8301, 0.1685, 0.0022], ["N", 0.1648, 0.6673, 0.0126], ["N", 0.333, 0.0005, 0.0134], ["N", 0.1668, 0.1671, 0.0132], ["N", 0.3293, 0.4989, 0.014], ["N", 0.4961, 0.8322, 0.0146], ["N", 0.4987, 0.3324, 0.0142], ["N", 0.6665, 0.6676, 0.0142], ["N", 0.827, 0.9993, 0.0147], ["N", 0.6637, 0.1678, 0.0148], ["N", 0.8328, 0.5032, 0.0139], ["N", 0.0007, 0.8371, 0.0135], ["N", 0.9985, 0.3374, 0.0136], ["Ga", 0.1667, 0.6665, 0.0555], ["Ga", 0.3339, 0.0003, 0.0558], ["Ga", 0.1672, 0.167, 0.0556], ["Ga", 0.3324, 0.4998, 0.0559], ["Ga", 0.4993, 0.8332, 0.0562], ["Ga", 0.4998, 0.333, 0.0562], ["Ga", 0.6669, 0.667, 0.0563], ["Ga", 0.8323, 0.9996, 0.0565], ["Ga", 0.6658, 0.1664, 0.0565], ["Ga", 0.8336, 0.5004, 0.056], ["Ga", 0.0006, 0.8343, 0.056], ["Ga", 0.0003, 0.3344, 0.0559], ["N", 0.0, 0.5, 0.0699], ["N", 0.1667, 0.8333, 0.0699], ["N", 0.0, 0.0, 0.0699], ["N", 0.1667, 0.3333, 0.0699], ["N", 0.3333, 0.6667, 0.0699], ["N", 0.3333, 0.1667, 0.0699], ["N", 0.5, 0.5, 0.0699], ["N", 0.6667, 0.8333, 0.0699], ["N", 0.5, 0.0, 0.0699], ["N", 0.6667, 0.3333, 0.0699], ["N", 0.8333, 0.6667, 0.0699], ["N", 0.8333, 0.1667, 0.0699], ["Ga", 0.0, 0.5, 0.1122], ["Ga", 0.1667, 0.8333, 0.1122], ["Ga", 0.0, 0.0, 0.1122], ["Ga", 0.1667, 0.3333, 0.1122], ["Ga", 0.3333, 0.6667, 0.1122], ["Ga", 0.3333, 0.1667, 0.1122], ["Ga", 0.5, 0.5, 0.1122], ["Ga", 0.6667, 0.8333, 0.1122], ["Ga", 0.5, 0.0, 0.1122], ["Ga", 0.6667, 0.3333, 0.1122], ["Ga", 0.8333, 0.6667, 0.1122], ["Ga", 0.8333, 0.1667, 0.1122], ["N", 0.1667, 0.6667, 0.126], ["N", 0.3333, 1.0, 0.126], ["N", 0.1667, 0.1667, 0.126], ["N", 0.3333, 0.5, 0.126], ["N", 0.5, 0.8333, 0.126], ["N", 0.5, 0.3333, 0.126], ["N", 0.6667, 0.6667, 0.126], ["N", 0.8333, 1.0, 0.126], ["N", 0.6667, 0.1667, 0.126], ["N", 0.8333, 0.5, 0.126], ["N", 0.0, 0.8333, 0.126], ["N", 1.0, 0.3333, 0.126], ["Ga", 0.1667, 0.6667, 0.1683], ["Ga", 0.3333, 1.0, 0.1683], ["Ga", 0.1667, 0.1667, 0.1683], ["Ga", 0.3333, 0.5, 0.1683], ["Ga", 0.5, 0.8333, 0.1683], ["Ga", 0.5, 0.3333, 0.1683], ["Ga", 0.6667, 0.6667, 0.1683], ["Ga", 0.8333, 1.0, 0.1683], ["Ga", 0.6667, 0.1667, 0.1683], ["Ga", 0.8333, 0.5, 0.1683], ["Ga", 0.0, 0.8333, 0.1683], ["Ga", 1.0, 0.3333, 0.1683], ["N", 0.0, 0.5, 0.1821], ["N", 0.1667, 0.8333, 0.1821], ["N", 0.0, 0.0, 0.1821], ["N", 0.1667, 0.3333, 0.1821], ["N", 0.3333, 0.6667, 0.1821], ["N", 0.3333, 0.1667, 0.1821], ["N", 0.5, 0.5, 0.1821], ["N", 0.6667, 0.8333, 0.1821], ["N", 0.5, 0.0, 0.1821], ["N", 0.6667, 0.3333, 0.1821], ["N", 0.8333, 0.6667, 0.1821], ["N", 0.8333, 0.1667, 0.1821], ["Ga", 0.0, 0.5, 0.2244], ["Ga", 0.1667, 0.8333, 0.2244], ["Ga", 0.0, 0.0, 0.2244], ["Ga", 0.1667, 0.3333, 0.2244], ["Ga", 0.3333, 0.6667, 0.2244], ["Ga", 0.3333, 0.1667, 0.2244], ["Ga", 0.5, 0.5, 0.2244], ["Ga", 0.6667, 0.8333, 0.2244], ["Ga", 0.5, 0.0, 0.2244], ["Ga", 0.6667, 0.3333, 0.2244], ["Ga", 0.8333, 0.6667, 0.2244], ["Ga", 0.8333, 0.1667, 0.2244], ["N", 0.1667, 0.6667, 0.2382], ["N", 0.3333, 1.0, 0.2382], ["N", 0.1667, 0.1667, 0.2382], ["N", 0.3333, 0.5, 0.2382], ["N", 0.5, 0.8333, 0.2382], ["N", 0.5, 0.3333, 0.2382], ["N", 0.6667, 0.6667, 0.2382], ["N", 0.8333, 1.0, 0.2382], ["N", 0.6667, 0.1667, 0.2382], ["N", 0.8333, 0.5, 0.2382], ["N", 0.0, 0.8333, 0.2382], ["N", 1.0, 0.3333, 0.2382], ["H", 0.3333, 1.0, 0.2602], ["H", 0.1667, 0.1667, 0.2602], ["H", 0.3333, 0.5, 0.2602], ["H", 0.5, 0.8333, 0.2602], ["H", 0.6667, 0.6667, 0.2602], ["H", 0.6667, 0.1667, 0.2602], ["H", 0.8333, 0.5, 0.2602], ["H", 0.0, 0.8333, 0.2602], ["H", 1.0, 0.3333, 0.2602], ["Ga", 0.0742, 0.122, 0.7706], ["Ta", 0.2501, 0.194, 0.8354], ["O", 0.3628, 0.1667, 0.9589], ["N", 0.9979, 0.2104, 0.6931], ["O", 0.3122, 0.8662, 0.8405], ["O", 0.9611, 0.018, 0.9624], ["O", 0.6048, 0.9061, 0.8633], ["O", 0.029, 0.4777, 0.7357], ["O", 0.8137, 0.1715, 0.9616], ["O", 0.6921, 0.5373, 0.6911], ["N", 0.5044, 0.9978, 0.9587], ["Ta", 0.483, 0.6348, 0.9407], ["O", 0.8756, 0.919, 0.8669], ["Ta", 0.6336, 0.0495, 0.8377], ["N", 0.1619, 0.8097, 0.7251], ["O", 0.1247, 0.3049, 0.9606], ["Ta", 0.9882, 0.1646, 0.9377], ["O", 0.8466, 0.1829, 0.643], ["O", 0.6886, 0.0187, 0.6867], ["O", 0.8857, 0.541, 0.9102], ["O", 0.5541, 0.3798, 0.7735], ["O", 0.3614, 0.0125, 0.9029], ["Ga", 0.9988, 0.3458, 0.662], ["O", 0.6838, 0.9362, 0.7532], ["O", 0.7857, 0.0006, 0.8084], ["Ta", 0.5068, 0.5043, 0.8824], ["O", 0.9496, 0.3079, 0.9173], ["Ga", 0.3537, 0.0001, 0.9433], ["Ta", 0.5367, 0.7712, 0.7763], ["N", 0.0317, 0.8105, 0.9028], ["Ta", 0.7749, 0.1116, 0.7748], ["Ta", 0.3399, 0.5153, 0.6697], ["Ta", 0.8874, 0.321, 0.8775], ["O", 0.5146, 0.69, 0.688], ["O", 0.8123, 0.8542, 0.6952], ["Ta", 0.8765, 0.6186, 0.8731], ["O", 0.1365, 0.8011, 0.7903], ["O", 0.2267, 0.5982, 0.8133], ["Ga", 0.8167, 0.338, 0.9398], ["Ta", 0.217, 0.8555, 0.875], ["N", 0.9667, 0.2048, 0.7616], ["N", 0.5997, 0.6884, 0.9043], ["O", 0.6869, 0.1717, 0.8015], ["O", 0.4036, 0.3343, 0.8541], ["O", 0.6974, 0.5908, 0.8646], ["O", 0.3092, 0.3662, 0.6933], ["Ga", 0.5121, 0.3452, 0.945], ["O", 0.086, 0.129, 0.91], ["O", 0.0041, 0.0503, 0.6475], ["N", 0.3873, 0.8636, 0.6961], ["O", 0.5076, 0.8841, 0.807], ["Ta", 0.1739, 0.1916, 0.6722], ["N", 0.8269, 0.1648, 0.8533], ["Ga", 0.1338, 0.968, 0.7314], ["O", 0.5436, 0.0186, 0.6447], ["Ta", 0.9269, 0.2928, 0.7239], ["Ta", 0.2855, 0.7775, 0.8029], ["O", 0.3782, 0.7159, 0.6441], ["O", 0.8076, 0.6426, 0.6448], ["O", 0.7491, 0.2077, 0.7422], ["Ta", 0.4097, 0.1826, 0.772], ["O", 0.6891, 0.8411, 0.6463], ["O", 0.2549, 0.3238, 0.806], ["O", 0.8363, 0.5791, 0.7498], ["Ga", 0.6571, 0.9928, 0.9452], ["O", 0.1742, 0.8406, 0.9579], ["O", 0.6765, 0.3294, 0.6452], ["N", 0.9707, 0.9206, 0.7541], ["O", 0.4916, 0.5314, 0.6455], ["N", 0.6445, 0.6904, 0.7525], ["N", 0.2423, 0.1432, 0.7541], ["N", 0.1777, 0.3746, 0.6459], ["O", 0.7801, 0.0105, 0.9169], ["O", 0.5482, 0.137, 0.8558], ["O", 0.823, 0.6925, 0.8017], ["O", 0.2078, 0.5753, 0.6855], ["Ga", 0.7969, 0.8473, 0.7351], ["O", 0.2959, 0.1849, 0.6453], ["Ga", 0.7101, 0.8685, 0.8887], ["O", 0.3431, 0.6562, 0.9596], ["O", 0.494, 0.6146, 0.7994], ["Ga", 0.0424, 0.981, 0.8873], ["Ga", 0.2497, 0.5528, 0.8839], ["O", 0.6314, 0.8169, 0.9607], ["Ta", 0.8096, 0.4907, 0.6717], ["N", 0.3651, 0.7505, 0.763], ["Ga", 0.697, 0.1796, 0.6643], ["Ga", 0.3541, 0.8739, 0.7359], ["Ta", 0.999, 0.6963, 0.9382], ["Ga", 0.0047, 0.6305, 0.7336], ["O", 0.9742, 0.5162, 0.9584], ["N", 0.504, 0.4975, 0.9608], ["O", 0.0532, 0.0296, 0.8084], ["Ta", 0.5206, 0.8563, 0.6711], ["O", 0.0938, 0.1875, 0.8526], ["O", 0.4397, 0.0482, 0.7541], ["O", 0.9823, 0.6287, 0.692], ["N", 0.514, 0.356, 0.9047], ["O", 0.8685, 0.7033, 0.9603], ["O", 0.3491, 0.1241, 0.8094], ["Ta", 0.1888, 0.7372, 0.6823], ["Ga", 0.528, 0.201, 0.8908], ["Ga", 0.8569, 0.0224, 0.674], ["O", 0.0397, 0.7296, 0.8516], ["O", 0.9787, 0.4925, 0.6445], ["Ga", 0.687, 0.6876, 0.6706], ["O", 0.8386, 0.4466, 0.8577], ["N", 0.8243, 0.3332, 0.6901], ["Ta", 0.6981, 0.5754, 0.7726], ["O", 0.1553, 0.0534, 0.6966], ["O", 0.0778, 0.4347, 0.8697], ["O", 0.1768, 0.8163, 0.6481], ["O", 0.7093, 0.2511, 0.9048], ["O", 0.3454, 0.5019, 0.9103], ["Ga", 0.9193, 0.0616, 0.8381], ["O", 0.1935, 0.0203, 0.8621], ["Ga", 0.9926, 0.8495, 0.7916], ["O", 0.6729, 0.3459, 0.9605], ["O", 0.2379, 0.7121, 0.8924], ["O", 0.3795, 0.5537, 0.857], ["Ga", 0.3276, 0.5029, 0.8189]]}, "structure_after_r2scan": {"lattice_angstrom": [[9.567, 5.524, 0.0], [-9.567, 5.524, 0.0], [0.0, 0.0, 46.298]], "sites_fractional": [["Ga", 0.0, 0.5017, 0.6053], ["Ga", 0.1685, 0.8336, 0.6083], ["Ga", 0.0018, 0.0078, 0.6075], ["Ga", 0.1698, 0.3401, 0.6058], ["Ga", 0.3384, 0.6738, 0.6049], ["Ga", 0.3309, 0.1705, 0.6069], ["Ga", 0.5009, 0.5047, 0.606], ["Ga", 0.6707, 0.8349, 0.6058], ["Ga", 0.505, 0.0047, 0.6054], ["Ga", 0.6682, 0.3358, 0.6053], ["Ga", 0.8334, 0.6673, 0.6059], ["Ga", 0.8358, 0.1696, 0.6031], ["N", 0.1685, 0.6696, 0.5925], ["N", 0.3342, 0.0026, 0.594], ["N", 0.1663, 0.1708, 0.5919], ["N", 0.3365, 0.5061, 0.5915], ["N", 0.5057, 0.8388, 0.5916], ["N", 0.4999, 0.3359, 0.5932], ["N", 0.6682, 0.6685, 0.5918], ["N", 0.8351, 0.0013, 0.5918], ["N", 0.6683, 0.1705, 0.5911], ["N", 0.8343, 0.5024, 0.5915], ["N", 0.0031, 0.8384, 0.5945], ["N", 0.0026, 0.3373, 0.5911], ["Ga", 0.1669, 0.6671, 0.5502], ["Ga", 0.3331, 0.0002, 0.5508], ["Ga", 0.1662, 0.1671, 0.5501], ["Ga", 0.3337, 0.5006, 0.5498], ["Ga", 0.5012, 0.8341, 0.5498], ["Ga", 0.4997, 0.3337, 0.5505], ["Ga", 0.6667, 0.6668, 0.5499], ["Ga", 0.8338, 0.9996, 0.5498], ["Ga", 0.6666, 0.1672, 0.5494], ["Ga", 0.8335, 0.5003, 0.5498], ["Ga", 0.0007, 0.8344, 0.5511], ["Ga", 0.001, 0.3343, 0.5495], ["N", 0.0, 0.5, 0.5361], ["N", 0.1667, 0.8333, 0.5361], ["N", 0.0, 0.0, 0.5361], ["N", 0.1667, 0.3333, 0.5361], ["N", 0.3333, 0.6667, 0.5361], ["N", 0.3333, 0.1667, 0.5361], ["N", 0.5, 0.5, 0.5361], ["N", 0.6667, 0.8333, 0.5361], ["N", 0.5, 0.0, 0.5361], ["N", 0.6667, 0.3333, 0.5361], ["N", 0.8333, 0.6667, 0.5361], ["N", 0.8333, 0.1667, 0.5361], ["Ga", 0.0, 0.5, 0.4938], ["Ga", 0.1667, 0.8333, 0.4938], ["Ga", 0.0, 0.0, 0.4938], ["Ga", 0.1667, 0.3333, 0.4938], ["Ga", 0.3333, 0.6667, 0.4938], ["Ga", 0.3333, 0.1667, 0.4938], ["Ga", 0.5, 0.5, 0.4938], ["Ga", 0.6667, 0.8333, 0.4938], ["Ga", 0.5, 0.0, 0.4938], ["Ga", 0.6667, 0.3333, 0.4938], ["Ga", 0.8333, 0.6667, 0.4938], ["Ga", 0.8333, 0.1667, 0.4938], ["N", 0.1667, 0.6667, 0.48], ["N", 0.3333, 1.0, 0.48], ["N", 0.1667, 0.1667, 0.48], ["N", 0.3333, 0.5, 0.48], ["N", 0.5, 0.8333, 0.48], ["N", 0.5, 0.3333, 0.48], ["N", 0.6667, 0.6667, 0.48], ["N", 0.8333, 1.0, 0.48], ["N", 0.6667, 0.1667, 0.48], ["N", 0.8333, 0.5, 0.48], ["N", 0.0, 0.8333, 0.48], ["N", 1.0, 0.3333, 0.48], ["Ga", 0.1667, 0.6667, 0.4377], ["Ga", 0.3333, 1.0, 0.4377], ["Ga", 0.1667, 0.1667, 0.4377], ["Ga", 0.3333, 0.5, 0.4377], ["Ga", 0.5, 0.8333, 0.4377], ["Ga", 0.5, 0.3333, 0.4377], ["Ga", 0.6667, 0.6667, 0.4377], ["Ga", 0.8333, 1.0, 0.4377], ["Ga", 0.6667, 0.1667, 0.4377], ["Ga", 0.8333, 0.5, 0.4377], ["Ga", 0.0, 0.8333, 0.4377], ["Ga", 1.0, 0.3333, 0.4377], ["N", 0.0, 0.5, 0.4239], ["N", 0.1667, 0.8333, 0.4239], ["N", 0.0, 0.0, 0.4239], ["N", 0.1667, 0.3333, 0.4239], ["N", 0.3333, 0.6667, 0.4239], ["N", 0.3333, 0.1667, 0.4239], ["N", 0.5, 0.5, 0.4239], ["N", 0.6667, 0.8333, 0.4239], ["N", 0.5, 0.0, 0.4239], ["N", 0.6667, 0.3333, 0.4239], ["N", 0.8333, 0.6667, 0.4239], ["N", 0.8333, 0.1667, 0.4239], ["Ga", 0.0, 0.5, 0.3816], ["Ga", 0.1667, 0.8333, 0.3816], ["Ga", 0.0, 0.0, 0.3816], ["Ga", 0.1667, 0.3333, 0.3816], ["Ga", 0.3333, 0.6667, 0.3816], ["Ga", 0.3333, 0.1667, 0.3816], ["Ga", 0.5, 0.5, 0.3816], ["Ga", 0.6667, 0.8333, 0.3816], ["Ga", 0.5, 0.0, 0.3816], ["Ga", 0.6667, 0.3333, 0.3816], ["Ga", 0.8333, 0.6667, 0.3816], ["Ga", 0.8333, 0.1667, 0.3816], ["N", 0.1667, 0.6667, 0.3678], ["N", 0.3333, 1.0, 0.3678], ["N", 0.1667, 0.1667, 0.3678], ["N", 0.3333, 0.5, 0.3678], ["N", 0.5, 0.8333, 0.3678], ["N", 0.5, 0.3333, 0.3678], ["N", 0.6667, 0.6667, 0.3678], ["N", 0.8333, 1.0, 0.3678], ["N", 0.6667, 0.1667, 0.3678], ["N", 0.8333, 0.5, 0.3678], ["N", 0.0, 0.8333, 0.3678], ["N", 1.0, 0.3333, 0.3678], ["H", 0.3333, 1.0, 0.3458], ["H", 0.1667, 0.1667, 0.3458], ["H", 0.3333, 0.5, 0.3458], ["H", 0.5, 0.8333, 0.3458], ["H", 0.6667, 0.6667, 0.3458], ["H", 0.6667, 0.1667, 0.3458], ["H", 0.8333, 0.5, 0.3458], ["H", 0.0, 0.8333, 0.3458], ["H", 1.0, 0.3333, 0.3458], ["Ga", 0.9983, 0.4977, 0.9993], ["Ga", 0.1676, 0.8316, 0.0004], ["Ga", 0.9948, 0.9975, 0.0006], ["Ga", 0.164, 0.3282, 0.9991], ["Ga", 0.3333, 0.6629, 0.9989], ["Ga", 0.3338, 0.1617, 0.9993], ["Ga", 0.4974, 0.4937, 0.0011], ["Ga", 0.6615, 0.8262, 0.0005], ["Ga", 0.5015, 0.9957, 0.9988], ["Ga", 0.6679, 0.3305, 0.0007], ["Ga", 0.8329, 0.6658, 0.0007], ["Ga", 0.8298, 0.1632, 0.0017], ["N", 0.1659, 0.6636, 0.0128], ["N", 0.3336, 0.996, 0.0134], ["N", 0.1673, 0.1626, 0.0132], ["N", 0.3294, 0.4943, 0.0138], ["N", 0.4968, 0.8281, 0.0144], ["N", 0.4993, 0.3277, 0.0141], ["N", 0.6665, 0.6631, 0.014], ["N", 0.8268, 0.9949, 0.0147], ["N", 0.6646, 0.1641, 0.0146], ["N", 0.8333, 0.4995, 0.014], ["N", 0.0012, 0.8329, 0.0137], ["N", 0.9985, 0.3321, 0.0135], ["Ga", 0.167, 0.6661, 0.0555], ["Ga", 0.334, 0.9998, 0.0557], ["Ga", 0.1673, 0.1666, 0.0556], ["Ga", 0.3324, 0.4993, 0.0557], ["Ga", 0.4994, 0.8328, 0.0559], ["Ga", 0.4998, 0.3324, 0.0561], ["Ga", 0.6668, 0.6667, 0.0562], ["Ga", 0.8319, 0.9991, 0.0564], ["Ga", 0.6659, 0.166, 0.0562], ["Ga", 0.8334, 0.4999, 0.0561], ["Ga", 0.0005, 0.8337, 0.056], ["Ga", 0.0002, 0.3336, 0.0558], ["N", 0.0, 0.5, 0.0699], ["N", 0.1667, 0.8333, 0.0699], ["N", 0.0, 0.0, 0.0699], ["N", 0.1667, 0.3333, 0.0699], ["N", 0.3333, 0.6667, 0.0699], ["N", 0.3333, 0.1667, 0.0699], ["N", 0.5, 0.5, 0.0699], ["N", 0.6667, 0.8333, 0.0699], ["N", 0.5, 0.0, 0.0699], ["N", 0.6667, 0.3333, 0.0699], ["N", 0.8333, 0.6667, 0.0699], ["N", 0.8333, 0.1667, 0.0699], ["Ga", 0.0, 0.5, 0.1122], ["Ga", 0.1667, 0.8333, 0.1122], ["Ga", 0.0, 0.0, 0.1122], ["Ga", 0.1667, 0.3333, 0.1122], ["Ga", 0.3333, 0.6667, 0.1122], ["Ga", 0.3333, 0.1667, 0.1122], ["Ga", 0.5, 0.5, 0.1122], ["Ga", 0.6667, 0.8333, 0.1122], ["Ga", 0.5, 0.0, 0.1122], ["Ga", 0.6667, 0.3333, 0.1122], ["Ga", 0.8333, 0.6667, 0.1122], ["Ga", 0.8333, 0.1667, 0.1122], ["N", 0.1667, 0.6667, 0.126], ["N", 0.3333, 1.0, 0.126], ["N", 0.1667, 0.1667, 0.126], ["N", 0.3333, 0.5, 0.126], ["N", 0.5, 0.8333, 0.126], ["N", 0.5, 0.3333, 0.126], ["N", 0.6667, 0.6667, 0.126], ["N", 0.8333, 1.0, 0.126], ["N", 0.6667, 0.1667, 0.126], ["N", 0.8333, 0.5, 0.126], ["N", 0.0, 0.8333, 0.126], ["N", 1.0, 0.3333, 0.126], ["Ga", 0.1667, 0.6667, 0.1683], ["Ga", 0.3333, 1.0, 0.1683], ["Ga", 0.1667, 0.1667, 0.1683], ["Ga", 0.3333, 0.5, 0.1683], ["Ga", 0.5, 0.8333, 0.1683], ["Ga", 0.5, 0.3333, 0.1683], ["Ga", 0.6667, 0.6667, 0.1683], ["Ga", 0.8333, 1.0, 0.1683], ["Ga", 0.6667, 0.1667, 0.1683], ["Ga", 0.8333, 0.5, 0.1683], ["Ga", 0.0, 0.8333, 0.1683], ["Ga", 1.0, 0.3333, 0.1683], ["N", 0.0, 0.5, 0.1821], ["N", 0.1667, 0.8333, 0.1821], ["N", 0.0, 0.0, 0.1821], ["N", 0.1667, 0.3333, 0.1821], ["N", 0.3333, 0.6667, 0.1821], ["N", 0.3333, 0.1667, 0.1821], ["N", 0.5, 0.5, 0.1821], ["N", 0.6667, 0.8333, 0.1821], ["N", 0.5, 0.0, 0.1821], ["N", 0.6667, 0.3333, 0.1821], ["N", 0.8333, 0.6667, 0.1821], ["N", 0.8333, 0.1667, 0.1821], ["Ga", 0.0, 0.5, 0.2244], ["Ga", 0.1667, 0.8333, 0.2244], ["Ga", 0.0, 0.0, 0.2244], ["Ga", 0.1667, 0.3333, 0.2244], ["Ga", 0.3333, 0.6667, 0.2244], ["Ga", 0.3333, 0.1667, 0.2244], ["Ga", 0.5, 0.5, 0.2244], ["Ga", 0.6667, 0.8333, 0.2244], ["Ga", 0.5, 0.0, 0.2244], ["Ga", 0.6667, 0.3333, 0.2244], ["Ga", 0.8333, 0.6667, 0.2244], ["Ga", 0.8333, 0.1667, 0.2244], ["N", 0.1667, 0.6667, 0.2382], ["N", 0.3333, 1.0, 0.2382], ["N", 0.1667, 0.1667, 0.2382], ["N", 0.3333, 0.5, 0.2382], ["N", 0.5, 0.8333, 0.2382], ["N", 0.5, 0.3333, 0.2382], ["N", 0.6667, 0.6667, 0.2382], ["N", 0.8333, 1.0, 0.2382], ["N", 0.6667, 0.1667, 0.2382], ["N", 0.8333, 0.5, 0.2382], ["N", 0.0, 0.8333, 0.2382], ["N", 1.0, 0.3333, 0.2382], ["H", 0.3333, 1.0, 0.2602], ["H", 0.1667, 0.1667, 0.2602], ["H", 0.3333, 0.5, 0.2602], ["H", 0.5, 0.8333, 0.2602], ["H", 0.6667, 0.6667, 0.2602], ["H", 0.6667, 0.1667, 0.2602], ["H", 0.8333, 0.5, 0.2602], ["H", 0.0, 0.8333, 0.2602], ["H", 1.0, 0.3333, 0.2602], ["Ga", 0.0683, 0.0986, 0.7704], ["Ta", 0.2479, 0.1725, 0.8355], ["O", 0.364, 0.1557, 0.9591], ["N", 0.9954, 0.1978, 0.6931], ["O", 0.3124, 0.8459, 0.8401], ["O", 0.9571, 0.0022, 0.9627], ["O", 0.6033, 0.883, 0.8624], ["O", 0.0256, 0.4614, 0.7362], ["O", 0.8138, 0.1586, 0.9612], ["O", 0.6886, 0.5282, 0.6911], ["N", 0.5045, 0.9876, 0.9584], ["Ta", 0.4811, 0.6212, 0.9405], ["O", 0.8734, 0.8969, 0.8666], ["Ta", 0.6318, 0.0275, 0.8372], ["N", 0.1599, 0.7931, 0.7246], ["O", 0.1243, 0.2891, 0.9605], ["Ta", 0.9875, 0.1487, 0.9376], ["O", 0.8452, 0.1782, 0.643], ["O", 0.6864, 0.0088, 0.6866], ["O", 0.8835, 0.5227, 0.9115], ["O", 0.5503, 0.3569, 0.7736], ["O", 0.3597, 0.9936, 0.9026], ["Ga", 0.9973, 0.3376, 0.6626], ["O", 0.6795, 0.9124, 0.7528], ["O", 0.7827, 0.9792, 0.8077], ["Ta", 0.5059, 0.4847, 0.8823], ["O", 0.9518, 0.2941, 0.9173], ["Ga", 0.3523, 0.9876, 0.9429], ["Ta", 0.5334, 0.7462, 0.7755], ["N", 0.0299, 0.7896, 0.9025], ["Ta", 0.7682, 0.0875, 0.7742], ["Ta", 0.3374, 0.5059, 0.6707], ["Ta", 0.8877, 0.2992, 0.8771], ["O", 0.5112, 0.6817, 0.688], ["O", 0.8088, 0.8413, 0.6948], ["Ta", 0.8767, 0.5997, 0.8738], ["O", 0.1332, 0.7789, 0.7897], ["O", 0.227, 0.5792, 0.8133], ["Ga", 0.8195, 0.3306, 0.9385], ["Ta", 0.216, 0.8336, 0.8743], ["N", 0.9622, 0.1842, 0.7613], ["N", 0.5967, 0.6718, 0.9043], ["O", 0.6795, 0.1473, 0.8009], ["O", 0.3998, 0.3128, 0.8549], ["O", 0.6963, 0.5713, 0.8654], ["O", 0.3083, 0.3547, 0.6933], ["Ga", 0.5133, 0.3329, 0.9447], ["O", 0.0824, 0.1074, 0.9102], ["O", 0.0024, 0.0434, 0.6474], ["N", 0.3821, 0.8513, 0.6958], ["O", 0.5042, 0.8605, 0.8062], ["Ta", 0.1726, 0.1806, 0.6726], ["N", 0.826, 0.1432, 0.8526], ["Ga", 0.1314, 0.9502, 0.731], ["O", 0.542, 0.012, 0.6449], ["Ta", 0.9244, 0.2766, 0.7247], ["Ta", 0.2841, 0.7569, 0.802], ["O", 0.3696, 0.7078, 0.6447], ["O", 0.805, 0.6346, 0.645], ["O", 0.7449, 0.186, 0.7419], ["Ta", 0.4068, 0.1601, 0.7724], ["O", 0.6858, 0.8332, 0.6461], ["O", 0.2507, 0.3021, 0.8066], ["O", 0.832, 0.5596, 0.7493], ["Ga", 0.6571, 0.9822, 0.9446], ["O", 0.1741, 0.83, 0.9582], ["O", 0.6775, 0.3235, 0.6453], ["N", 0.9668, 0.899, 0.7536], ["O", 0.4916, 0.5275, 0.6457], ["N", 0.6396, 0.6667, 0.7512], ["N", 0.2388, 0.12, 0.7545], ["N", 0.1766, 0.3658, 0.6464], ["O", 0.7795, 0.9956, 0.9163], ["O", 0.5505, 0.117, 0.8559], ["O", 0.8172, 0.6715, 0.8011], ["O", 0.2055, 0.561, 0.6868], ["Ga", 0.7925, 0.8248, 0.7346], ["O", 0.2953, 0.1763, 0.6455], ["Ga", 0.7096, 0.8503, 0.8884], ["O", 0.3419, 0.6442, 0.9595], ["O", 0.493, 0.5895, 0.7986], ["Ga", 0.0412, 0.9613, 0.8868], ["Ga", 0.2498, 0.5325, 0.8836], ["O", 0.629, 0.8047, 0.9604], ["Ta", 0.8076, 0.4825, 0.6722], ["N", 0.361, 0.7253, 0.7623], ["Ga", 0.6955, 0.1717, 0.6647], ["Ga", 0.3497, 0.8524, 0.7361], ["Ta", 0.9993, 0.6816, 0.9389], ["Ga", 0.0032, 0.6151, 0.734], ["O", 0.9791, 0.5066, 0.959], ["N", 0.504, 0.4851, 0.9606], ["O", 0.0487, 0.0067, 0.8081], ["Ta", 0.5186, 0.8494, 0.6711], ["O", 0.09, 0.1612, 0.853], ["O", 0.4357, 0.0224, 0.7558], ["O", 0.9804, 0.617, 0.6923], ["N", 0.515, 0.3376, 0.9045], ["O", 0.8689, 0.6908, 0.9606], ["O", 0.346, 0.1034, 0.8098], ["Ta", 0.1854, 0.7232, 0.6814], ["Ga", 0.5288, 0.1826, 0.8906], ["Ga", 0.8556, 0.0115, 0.6744], ["O", 0.0386, 0.7065, 0.8515], ["O", 0.983, 0.4897, 0.6451], ["Ga", 0.6822, 0.6772, 0.6701], ["O", 0.8393, 0.4268, 0.8589], ["N", 0.8232, 0.3239, 0.6904], ["Ta", 0.6927, 0.5529, 0.7723], ["O", 0.1494, 0.0398, 0.6966], ["O", 0.0783, 0.4113, 0.8695], ["O", 0.1719, 0.8095, 0.6482], ["O", 0.7103, 0.2325, 0.9048], ["O", 0.3465, 0.4832, 0.9105], ["Ga", 0.9164, 0.0381, 0.8375], ["O", 0.1918, 0.9978, 0.8618], ["Ga", 0.9881, 0.8263, 0.791], ["O", 0.676, 0.3368, 0.9603], ["O", 0.2384, 0.6917, 0.8921], ["O", 0.3801, 0.5345, 0.8566], ["Ga", 0.3261, 0.4826, 0.8186]]}, "definitions": "The barrier for holes is the channel's valence edge less the insulator's, and that for electrons is the insulator's conduction edge less the channel's. By our own rule, the glass's valence edge passes over one filled level for every 20 anions, which in oxides usually puts it 0.2 to 0.7 eV under the highest, and with nitrogen can put it further. Its conduction edge passes over up to as many empty levels that are spread over fewer than ten atoms.", "run_times": ["r²SCAN and HSE06 on the channel's crystal (4 atoms): 11 s on 16 vCPUs (Intel Xeon).", "melt, quench and vibrations of the glass with PET-MAD, 6 runs (107 atoms): 861 to 2,246 s each on 4 vCPUs (AMD EPYC, Intel Xeon).", "r²SCAN relaxation of the glass in the DFT code, 6 runs (107 atoms): 145 to 1,886 s each on 16 vCPUs (AMD EPYC).", "levels of the glass in the DFT code, once with HSE06 and twice with dielectric-dependent PBE0, 6 runs (107 atoms): 310 to 446 s each on 16 vCPUs (AMD EPYC, Intel Xeon).", "melt and quench of the insulator on the channel with PET-MAD, 10 runs (289 atoms): 1,033 to 3,364 s each on 16 vCPUs (AMD EPYC).", "r²SCAN relaxation of the stack in the DFT code, 10 runs (379 atoms): 379 to 850 s each on 16 vCPUs (AMD EPYC, Intel Xeon)."]}